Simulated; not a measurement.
{"formula": "Fe2Ga", "space_group": "P6_3/mmc", "property": "relaxed structure and formation energy", "method": {"name": "r²SCAN", "program": "dft", "known_error": "On magnetic metals in our tests, it missed measured formation enthalpies by 0.08 eV per atom and volumes by 2% on average. Its competing phases and elements may have used any of our builds. Put on one zero, their energies agreed within 0.13 meV per atom in nine of ten, but about one magnetic run in fifty ended in another state."}, "notes": ["A learned potential took the relaxation's first steps, and DFT finished it. No distortion of lower symmetry was looked for, except any that an order of spins or orbitals brings, so the crystal may be unstable against one.", "The hull is built from a list of measured and predicted phases of these elements, in the same method. Most of those were relaxed by a learned potential and then loosely by DFT, which in a few left the potential's cell as it was.", "In our tests the cohesive energies of 22 transition metals missed by 0.4 eV per atom on average, and a compound carries its elements' errors in proportion.", "The states at the Fermi level are averaged over about 0.1 eV.", "A label such as Fe1 counts that element's sites, in the structure's order.", "The formation energy is relative to ferromagnetic bcc Fe and α-Ga.", "r²SCAN puts the magnetic metals Cr, Fe and Co too low in energy beside many of their compounds, so one that has been made can seem unstable, most of all where that element is among its competing phases. In our tests, the formation energies of CoSb, Co₂P, Zr₂Co, HfCo₂, FeGe, FeSi and Cr₃Si lay about 0.1 to 0.2 eV per atom above measured ones, but those of Pt's alloys with Cr or Fe (CrPt₃, FePt, FePt₃ and Fe₃Pt) lay about as far below.", "r²SCAN can give a metal moments that are too large, or that the real one lacks, and can choose the wrong order."], "caution": "Some of these results are doubtful; see the notes after them.", "structure": {"cell": {"a": 4.191, "c": 4.968}, "sites": [["Fe", "2a", 0, 0, 0], ["Fe", "2c", "1/3", "2/3", 0.25], ["Ga", "2d", "1/3", "2/3", 0.75]], "relaxed_in": "r²SCAN", "before_relaxation": {"source": "a calculated one from the Alexandria database", "space_group": "P6_3/mmc", "cell": {"a": 4.153, "c": 4.99}, "sites": [["Fe", "2a", 0, 0, 0], ["Fe", "2c", "1/3", "2/3", 0.25], ["Ga", "2d", "1/3", "2/3", 0.75]]}}, "values": {"formation_energy_eV_per_atom": -0.031, "energy_above_hull_meV_per_atom": 92, "cohesive_energy_eV_per_atom": 4.09, "band_gap_eV": 0.0, "states_at_fermi_level_per_eV_per_atom": 0.63, "unenhanced_sommerfeld_coefficient_mJ_per_K2_per_mol_of_atoms": 1.49, "density_g_per_cm3": 7.97, "volume_Å3_per_atom": 12.6, "magnetic_order": "ferromagnetic", "kind_of_order_is_decided_in_this_method": false, "net_moment_μB_per_formula_unit": 5.19, "dimensions_of_bonding": 3, "is_polar": false, "nearest_neighbours_Å": {"Fe–Ga": 2.42, "Fe–Fe": 2.48}, "neighbours": {"Fe1": "8 Fe (2 at 2.48 and 6 at 2.72 Å) and 6 Ga at 2.72 Å", "Fe2": "5 Ga (3 at 2.42 and 2 at 2.48 Å) and 6 Fe at 2.72 Å", "Ga": "11 Fe (3 at 2.42, 2 at 2.48 and 6 at 2.72 Å)"}, "shortest_distances_of_other_pairs_Å": {"Ga–Ga": 3.47}, "lowest_mixture_of_other_formulas": [{"formula": "Fe3Ga", "space_group": "Pm-3m", "share_of_atoms": 0.741, "formation_energy_eV_per_atom": -0.126, "structure_is_from": "the Materials Project"}, {"formula": "Fe3Ga4", "space_group": "C2/m", "share_of_atoms": 0.259, "formation_energy_eV_per_atom": -0.113, "structure_is_from": "the Materials Project"}], "energy_above_that_mixture_meV_per_atom": 92, "lower_form_from_the_search_of_magnetic_orders": {"space_group": "Cmcm", "cell": {"a": 4.07, "b": 7.442, "c": 5.018}, "sites": [["Fe", "4a", 0, 0, 0], ["Fe", "4c", 0, 0.3611, 0.25], ["Ga", "4c", 0, 0.6796, 0.25]]}}, "notes_on_the_results": {"notes": ["The search of magnetic orders also led to another form, with space group Cmcm and 12.66 Å³ per atom, which is 11 meV per atom lower. That form is ferromagnetic, with moments of up to 2.82 μB within atomic spheres.", "Neighbours in that form: Fe1 has 8 Fe (2 at 2.51, 4 at 2.60 and 2 at 2.97 Å) and 6 Ga (2 at 2.69 and 4 at 2.74 Å). Fe2 has 5 Ga (1 at 2.37, 2 at 2.44 and 2 at 2.53 Å) and 6 Fe (4 at 2.60 and 2 at 2.97 Å). Ga has 11 Fe at 2.37 to 2.74 Å. The shortest Ga–Ga distance is 3.40 Å.", "The other values and the later notes are of the crystal, and not of that form.", "Another structure of this formula, one from Alexandria in space group Pnma, lies 66 meV per atom below the crystal. That structure has a formation energy of −0.097 eV per atom and 12.4 Å³ per atom, and is listed with 12 atoms in its primitive cell. On its own mesh of k-points, that structure's gap is zero in r²SCAN.", "The relaxed crystal is itself among the listed phases, one built by analogy with a form of Ni₂Ga.", "The magnetic order is undecided, since the lowest states are too close to rank with confidence."]}, "run_times": {"relaxation_and_ground_state": ["The learned potential PET-OMat, first guess at the structure, which DFT may not use (6 atoms): 10 s on 4 vCPUs (AMD EPYC).", "r²SCAN single point, 10 runs: from 6 s (6 atoms, 567 k-points, light settings) to 39 s (12 atoms, 324 k-points, spin-polarised, light settings) on 4 vCPUs (Intel Xeon), summing to 2.7 min.", "r²SCAN single point, 6 runs (spin-polarised): from 8 s (12 atoms, 350 k-points, light settings) to 53 s (24 atoms, 252 k-points, light settings) on 16 vCPUs, summing to 2.5 min.", "r²SCAN relaxation (6 atoms, 648 k-points, spin-polarised, 6 steps): 24 s on 4 vCPUs (Intel Xeon).", "r²SCAN relaxation, 7 runs (spin-polarised): from 6 s (6 atoms, 1,440 k-points, 4 steps) to 99 s (24 atoms, 320 k-points, 5 steps) on 16 vCPUs, summing to 6.3 min.", "r²SCAN single point, 3 runs (6 atoms, 567 k-points, spin-polarised, light settings): 23 to 37 s each on 4 vCPUs (Intel Xeon), summing to 94 s.", "r²SCAN single point with band energies (6 atoms, 1,440 k-points, bands at 228 k-points, spin-polarised): 6 s on 16 vCPUs (AMD EPYC).", "Together these used 2.7 vCPU-hours."]}}